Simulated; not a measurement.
{"material": "NbB on H-terminated diamond(110)", "family": "contacts to diamond", "design": {"semiconductor": "diamond", "face": "(110)", "contact": "NbB", "termination": "H"}, "name": "NbB on H-terminated diamond(110)", "semiconductor": "diamond", "semiconductor_face": "(110)", "contact": "NbB", "contact_structure": "relaxed from COD 1511254", "contact_space_group": "Cmcm", "spin": "none, so any magnetic order is left out", "terminating_element": "H", "segregated_element": null, "method": "Periodic cells of alternating semiconductor and contact, each with two interfaces and its own orientation of the contact, which takes the strain. The learned potential PET-MAD chose each cell's endings and arrangement. Our DFT code then relaxed all but the semiconductor's middle in r²SCAN (PAW, 480 eV). A barrier joins r²SCAN's Fermi level to the bulk's HSE06 band edges through the electrostatic potential in that middle, with spin–orbit coupling in the valence edge. It and the interface energy are means of the cell's two interfaces. The interface energy is against the bulk semiconductor and the strained contact, whose strain energy is the learned potential's, at the chemical potentials given, which are in the middle of any range that is left free, and against the pure element for any added atoms. That with no reservoir has each cell at the potentials that favour it least, of those that the two crystals allow. A relaxation has settled once its forces are under 0.12 eV/Å and the next step promises under 0.03 eV, or once they are under 0.35 eV/Å and two steps have gained under 0.03 eV.", "check_against_measurements": {"summary": "This method failed its comparison with measurements on such contacts. Against published hole barriers of 38 contacts on bare or terminated diamond, it was 0.62 eV off (root mean square), and 0.31 eV too high on average. The difference between two contacts or terminations was 0.66 eV off, which ties with the 0.67 eV of predicting none. Compounds and interface energies are unchecked. That comparison came before terminated faces were made to keep their order, and a rerun of most of those cases was no better. The calculated gap is 5.30 eV, against a measured 5.47 (as quoted by Baumann and Nemanich, Journal of Applied Physics 83, 2072, 1998). So these values are this method's, and aren't known to be a real contact's.", "properties": {}}, "notes": ["with one cell, the barrier is that of the arrangement found, and another search could give a different one", "every interface is clean and at 0 K; the search lets the outer 3 to 4 Å of each crystal mix, which for a reactive metal can take up most or all of the contact, as that may be only 11 Å thick", "the search is short and can miss the lowest arrangement, and the barriers have no image lowering or band bending", "the k-mesh is shifted to leave out the zone's centre, so states at a band's very edge aren't sampled; a negative barrier means that the Fermi level lies in the band, and its size is rough", "VASP supplied the band edges' small steps from the k-mesh to the true extrema, and the spin–orbit shift", "each face has one terminating atom for each of its outer atoms, and the search favoured arrangements that keep that layer on it under the contact"], "electron_barrier_eV": 3.78, "hole_barrier_eV": 1.51, "hse06_band_gap_eV": 5.3, "interface_energy_J_per_m2": 2.6, "interface_energy_with_no_reservoir_J_per_m2": 2.6, "values_are": "means over the cells", "cells_without_a_result": 0, "barrier_standard_error_eV": 0.14, "barrier_standard_error_is": "from the 0.14 eV by which such a contact's cells usually scatter", "chemical_potentials_against_the_elements_eV": {"C": 0.0, "Nb": -0.85, "B": -0.85}, "cells": [{"contact_face": "(010)", "contact_strains_percent": [3.9, -0.9], "area_angstrom2": 53.8, "formula": "C192H24B30Nb30", "electron_barrier_eV": 3.78, "hole_barrier_eV": 1.51, "interface_energy_J_per_m2": 2.6, "k_mesh": [4, 4, 1], "largest_force_eV_per_angstrom": 0.166, "relaxation_settled": true, "thickest_mixed_layer_angstrom": 0.0, "contact_atoms": 60, "contact_atoms_over_3.6_angstrom_from_the_semiconductors": 54, "structure_from_the_learned_potential": {"lattice_angstrom": [[0.0, 7.121, 0.0], [-7.553, 0.0, 0.0], [1.969, -3.207, 36.701]], "species": ["Nb", "Nb", "Nb", "Nb", "Nb", "B", "B", "B", "B", "B", "B", "B", "B", "B", "B", "Nb", "Nb", "Nb", "Nb", "Nb", "H", "H", "H", "H", "H", "H", "H", "H", "H", "H", "H", "H", "C", "C", "C", "C", "C", "C", "C", "C", "C", "C", "C", "C", "C", "C", "C", "C", "C", "C", "C", "C", "C", "C", "C", "C", "C", "C", "C", "C", "C", "C", "C", "C", "C", "C", "C", "C", "C", "C", "C", "C", "C", "C", "C", "C", "C", "C", "C", "C", "C", "C", "C", "C", "C", "C", "C", "C", "C", "C", "C", "C", "C", "C", "C", "C", "C", "C", "C", "C", "C", "C", "C", "C", "C", "C", "C", "C", "C", "C", "C", "C", "C", "C", "C", "C", "C", "C", "C", "C", "C", "C", "C", "C", "C", "C", "C", "C", "C", "C", "C", "C", "C", "C", "C", "C", "C", "C", "C", "C", "C", "C", "C", "C", "C", "C", "C", "C", "C", "C", "C", "C", "C", "C", "C", "C", "C", "C", "C", "C", "C", "C", "C", "C", "C", "C", "C", "C", "C", "C", "C", "C", "C", "C", "C", "C", "C", "C", "C", "C", "C", "C", "C", "C", "C", "C", "C", "C", "C", "C", "C", "C", "C", "C", "C", "C", "C", "C", "C", "C", "C", "C", "C", "C", "C", "C", "C", "C", "C", "C", "C", "C", "C", "C", "C", "C", "C", "C", "C", "C", "C", "C", "C", "C", "H", "H", "H", "H", "H", "H", "H", "H", "H", "H", "H", "H", "Nb", "Nb", "Nb", "Nb", "Nb", "B", "B", "B", "B", "B", "B", "B", "B", "B", "B", "Nb", "Nb", "Nb", "Nb", "Nb", "Nb", "Nb", "Nb", "Nb", "Nb", "B", "B", "B", "B", "B", "B", "B", "B", "B", "B", "Nb", "Nb", "Nb", "Nb", "Nb"], "cartesian_positions_angstrom": [[-3.655, 0.798, -15.245], [-5.163, 3.648, -15.245], [-6.672, 6.496, -15.242], [-2.146, 5.071, -15.242], [-0.632, 2.223, -15.24], [-7.428, 4.361, -14.5], [-1.389, 0.088, -14.499], [-4.409, 5.785, -14.492], [-5.915, 1.515, -14.49], [-2.902, 2.934, -14.49], [-0.631, 5.782, -13.492], [-2.143, 1.509, -13.485], [-6.672, 2.934, -13.486], [-5.162, 0.088, -13.477], [-3.653, 4.355, -13.476], [-5.928, 5.074, -12.821], [-2.887, 6.49, -12.82], [-7.427, 0.791, -12.819], [-1.386, 3.652, -12.818], [-4.406, 2.22, -12.806], [-2.513, 6.816, -10.353], [-1.254, 4.763, -10.35], [-6.294, 4.767, -10.353], [-3.769, 1.204, -10.344], [-1.263, 1.205, -10.34], [0.007, 3.243, -10.343], [-5.04, 3.246, -10.348], [-2.521, 3.251, -10.336], [-6.294, 1.203, -10.34], [-7.563, 6.801, -10.346], [-5.02, 6.813, -10.329], [-3.785, 4.757, -10.33], [-1.263, 5.357, -9.417], [-2.523, 6.202, -9.419], [-0.005, 2.652, -9.415], [-6.296, 5.37, -9.412], [-3.78, 1.804, -9.411], [-7.563, 6.209, -9.412], [-2.52, 2.647, -9.407], [-6.3, 1.804, -9.41], [-5.033, 6.216, -9.411], [-1.261, 1.801, -9.414], [-5.04, 2.65, -9.414], [-3.783, 5.354, -9.413], [-6.296, 4.448, -8.187], [-2.518, 0.002, -8.195], [-7.556, 0.004, -8.187], [-2.52, 3.564, -8.185], [-7.556, 3.563, -8.188], [-5.036, 3.567, -8.188], [-1.262, 4.446, -8.189], [-6.297, 0.886, -8.187], [-3.78, 0.881, -8.188], [-1.261, 0.888, -8.19], [-5.041, 0.001, -8.181], [-3.777, 4.448, -8.184], [-2.521, 2.666, -6.928], [-6.296, 5.342, -6.924], [-1.259, 5.339, -6.93], [-7.555, 6.233, -6.926], [-5.039, 2.671, -6.929], [-1.26, 1.777, -6.926], [-2.519, 6.228, -6.93], [-3.78, 5.342, -6.928], [-3.782, 1.777, -6.927], [-7.556, 2.671, -6.925], [-6.297, 1.779, -6.926], [-5.038, 6.233, -6.921], [-3.783, 0.889, -5.665], [-1.259, 0.889, -5.667], [-3.78, 4.45, -5.67], [-2.521, 0.001, -5.672], [-2.516, 3.56, -5.668], [-1.254, 4.452, -5.668], [-5.04, 3.554, -5.664], [-6.295, 4.453, -5.663], [-7.554, -0.002, -5.664], [-6.299, 0.894, -5.663], [-5.043, -0.001, -5.662], [-7.551, 3.557, -5.663], [-3.779, 1.783, -4.405], [-2.513, 2.666, -4.407], [-2.519, 6.231, -4.41], [-1.251, 1.778, -4.407], [-3.782, 5.344, -4.408], [-7.553, 6.23, -4.405], [-6.295, 5.34, -4.403], [-5.042, 6.234, -4.402], [-6.297, 1.779, -4.402], [0.003, 2.672, -4.403], [-1.259, 5.34, -4.407], [-5.041, 2.669, -4.402], [0.0, 0.0, -3.147], [-1.259, 4.451, -3.147], [0.0, 3.561, -3.147], [-1.259, 0.89, -3.147], [-5.036, 0.0, -3.147], [-6.294, 4.451, -3.147], [-5.036, 3.561, -3.147], [-6.294, 0.89, -3.147], [-2.518, 0.0, -3.147], [-3.777, 4.451, -3.147], [-2.518, 3.561, -3.147], [-3.777, 0.89, -3.147], [-6.294, 1.78, -1.888], [0.0, 6.231, -1.888], [-6.294, 5.341, -1.888], [0.0, 2.67, -1.888], [-3.777, 1.78, -1.888], [-5.036, 6.231, -1.888], [-3.777, 5.341, -1.888], [-5.036, 2.67, -1.888], [-1.259, 1.78, -1.888], [-2.518, 6.231, -1.888], [-1.259, 5.341, -1.888], [-2.518, 2.67, -1.888], [-5.036, 3.561, -0.629], [-6.294, 0.89, -0.629], [-5.036, 0.0, -0.629], [-6.294, 4.451, -0.629], [-2.518, 3.561, -0.629], [-3.777, 0.89, -0.629], [-2.518, 0.0, -0.629], [-3.777, 4.451, -0.629], [0.0, 3.561, -0.629], [-1.259, 0.89, -0.629], [0.0, 0.0, -0.629], [-1.259, 4.451, -0.629], [-3.777, 5.341, 0.629], [-5.036, 2.67, 0.629], [-3.777, 1.78, 0.629], [-5.036, 6.231, 0.629], [-1.259, 5.341, 0.629], [-2.518, 2.67, 0.629], [-1.259, 1.78, 0.629], [-2.518, 6.231, 0.629], [-6.294, 5.341, 0.629], [-7.553, 2.67, 0.629], [-6.294, 1.78, 0.629], [-7.553, 6.231, 0.629], [-2.518, 0.0, 1.888], [-3.777, 4.451, 1.888], [-2.518, 3.561, 1.888], [-3.777, 0.89, 1.888], [0.0, 0.0, 1.888], [-1.259, 4.451, 1.888], [0.0, 3.561, 1.888], [-1.259, 0.89, 1.888], [-5.036, 0.0, 1.888], [-6.294, 4.451, 1.888], [-5.036, 3.561, 1.888], [-6.294, 0.89, 1.888], [-1.259, 1.78, 3.147], [-2.518, 6.231, 3.147], [-1.259, 5.341, 3.147], [-2.518, 2.67, 3.147], [-6.294, 1.78, 3.147], [-7.553, 6.231, 3.147], [-6.294, 5.341, 3.147], [-7.553, 2.67, 3.147], [-3.777, 1.78, 3.147], [-5.036, 6.231, 3.147], [-3.777, 5.341, 3.147], [-5.036, 2.67, 3.147], [-2.52, 0.002, 4.404], [-7.556, 3.56, 4.407], [-1.261, 4.451, 4.407], [-7.557, 0.0, 4.404], [-3.779, 4.451, 4.404], [-2.52, 3.562, 4.402], [-5.039, 0.001, 4.405], [-3.78, 0.889, 4.402], [-6.297, 4.45, 4.404], [-1.261, 0.89, 4.404], [-6.298, 0.889, 4.404], [-5.037, 3.56, 4.407], [-2.521, 6.233, 5.664], [-5.039, 6.234, 5.666], [-3.782, 1.78, 5.66], [-1.261, 5.341, 5.666], [-1.262, 1.78, 5.662], [-3.781, 5.341, 5.663], [-2.522, 2.672, 5.663], [-7.558, 2.672, 5.668], [-6.298, 5.342, 5.666], [-7.557, 6.235, 5.665], [-6.3, 1.78, 5.664], [-5.041, 2.671, 5.668], [-3.78, 0.892, 6.922], [-5.04, 7.124, 6.926], [-2.52, 7.122, 6.925], [-3.782, 4.451, 6.921], [-2.523, 3.561, 6.922], [-1.261, 0.893, 6.926], [-6.3, 4.451, 6.926], [-5.042, 3.562, 6.926], [-7.557, -0.002, 6.928], [-6.3, 0.892, 6.926], [-1.263, 4.451, 6.928], [-7.557, 3.56, 6.927], [-2.519, 2.67, 8.179], [-3.78, 5.348, 8.176], [-5.039, 6.228, 8.183], [-2.521, 6.228, 8.184], [-7.556, 6.227, 8.188], [-3.777, 1.79, 8.182], [-1.262, 1.79, 8.184], [-6.298, 5.347, 8.183], [-5.038, 2.667, 8.188], [-7.555, 2.667, 8.187], [-6.297, 1.787, 8.185], [-1.263, 5.349, 8.189], [-1.258, 0.869, 9.404], [-2.525, 3.58, 9.403], [-5.038, 0.028, 9.403], [-2.518, 0.024, 9.407], [-3.778, 0.873, 9.407], [-7.553, 0.023, 9.408], [-3.774, 4.44, 9.403], [-5.034, 3.593, 9.41], [-1.264, 4.422, 9.409], [-6.299, 4.433, 9.41], [-7.555, 3.581, 9.414], [-6.298, 0.872, 9.408], [-2.532, 2.988, 10.324], [-3.766, 5.035, 10.321], [-1.259, 1.472, 10.333], [-7.551, 6.554, 10.337], [-5.032, 6.55, 10.334], [-3.787, 1.47, 10.341], [-2.507, 6.547, 10.34], [-6.293, 5.031, 10.34], [-6.297, 1.467, 10.333], [-7.555, 2.984, 10.344], [-1.254, 5.026, 10.348], [-5.04, 2.988, 10.35], [-3.192, 0.44, 12.824], [-0.167, 1.872, 12.826], [-6.211, 6.128, 12.829], [-1.67, 4.712, 12.837], [-4.71, 3.288, 12.837], [-2.434, 2.574, 13.496], [-3.948, 5.425, 13.496], [-0.924, 6.85, 13.502], [-5.459, 1.148, 13.502], [-6.968, 3.999, 13.509], [-1.683, 1.153, 14.505], [-4.701, 6.851, 14.506], [-3.192, 4.003, 14.51], [-0.172, 5.427, 14.515], [-6.214, 2.577, 14.515], [-6.969, 0.441, 15.259], [-0.929, 3.289, 15.261], [-5.456, 4.714, 15.261], [-3.947, 1.866, 15.262], [-2.438, 6.138, 15.262], [-0.173, 5.426, 17.1], [-1.683, 1.154, 17.1], [-4.705, 6.851, 17.1], [-3.194, 4.002, 17.1], [-6.215, 2.578, 17.1], [-2.438, 6.138, 17.846], [-3.949, 1.865, 17.846], [-6.97, 0.441, 17.846], [-5.459, 4.714, 17.847], [-0.927, 3.29, 17.846], [-1.683, 4.715, 18.872], [-3.194, 0.442, 18.872], [-6.215, 6.139, 18.873], [-4.704, 3.29, 18.872], [-0.172, 1.866, 18.872], [-3.949, 5.428, 19.617], [-5.46, 1.154, 19.617], [-0.928, 6.851, 19.617], [-6.971, 4.003, 19.617], [-2.438, 2.579, 19.617]]}, "structure_relaxed_in_r2scan": {"lattice_angstrom": [[0.0, 7.121, 0.0], [-7.553, 0.0, 0.0], [1.951, -3.195, 36.978]], "species": ["Nb", "Nb", "Nb", "Nb", "Nb", "B", "B", "B", "B", "B", "B", "B", "B", "B", "B", "Nb", "Nb", "Nb", "Nb", "Nb", "H", "H", "H", "H", "H", "H", "H", "H", "H", "H", "H", "H", "C", "C", "C", "C", "C", "C", "C", "C", "C", "C", "C", "C", "C", "C", "C", "C", "C", "C", "C", "C", "C", "C", "C", "C", "C", "C", "C", "C", "C", "C", "C", "C", "C", "C", "C", "C", "C", "C", "C", "C", "C", "C", "C", "C", "C", "C", "C", "C", "C", "C", "C", "C", "C", "C", "C", "C", "C", "C", "C", "C", "C", "C", "C", "C", "C", "C", "C", "C", "C", "C", "C", "C", "C", "C", "C", "C", "C", "C", "C", "C", "C", "C", "C", "C", "C", "C", "C", "C", "C", "C", "C", "C", "C", "C", "C", "C", "C", "C", "C", "C", "C", "C", "C", "C", "C", "C", "C", "C", "C", "C", "C", "C", "C", "C", "C", "C", "C", "C", "C", "C", "C", "C", "C", "C", "C", "C", "C", "C", "C", "C", "C", "C", "C", "C", "C", "C", "C", "C", "C", "C", "C", "C", "C", "C", "C", "C", "C", "C", "C", "C", "C", "C", "C", "C", "C", "C", "C", "C", "C", "C", "C", "C", "C", "C", "C", "C", "C", "C", "C", "C", "C", "C", "C", "C", "C", "C", "C", "C", "C", "C", "C", "C", "C", "C", "C", "C", "C", "C", "C", "C", "C", "C", "H", "H", "H", "H", "H", "H", "H", "H", "H", "H", "H", "H", "Nb", "Nb", "Nb", "Nb", "Nb", "B", "B", "B", "B", "B", "B", "B", "B", "B", "B", "Nb", "Nb", "Nb", "Nb", "Nb", "Nb", "Nb", "Nb", "Nb", "Nb", "B", "B", "B", "B", "B", "B", "B", "B", "B", "B", "Nb", "Nb", "Nb", "Nb", "Nb"], "cartesian_positions_angstrom": [[-3.627, 0.804, -15.392], [-5.134, 3.646, -15.388], [-6.646, 6.496, -15.398], [-2.118, 5.074, -15.393], [-0.604, 2.224, -15.395], [-7.401, 4.361, -14.646], [-1.362, 0.089, -14.643], [-4.382, 5.785, -14.612], [-5.893, 1.51, -14.608], [-2.868, 2.94, -14.608], [-0.606, 5.786, -13.706], [-2.113, 1.516, -13.694], [-6.647, 2.933, -13.691], [-5.138, 0.084, -13.682], [-3.626, 4.366, -13.673], [-5.924, 5.069, -12.951], [-2.851, 6.516, -12.947], [-7.425, 0.782, -12.94], [-1.331, 3.66, -12.944], [-4.375, 2.216, -12.925], [-2.508, 6.808, -10.343], [-1.252, 4.782, -10.344], [-6.305, 4.762, -10.346], [-3.772, 1.204, -10.345], [-1.261, 1.218, -10.339], [0.007, 3.237, -10.342], [-5.042, 3.246, -10.347], [-2.517, 3.235, -10.346], [-6.292, 1.212, -10.347], [-7.557, 6.791, -10.348], [-5.035, 6.802, -10.338], [-3.779, 4.769, -10.34], [-1.258, 5.361, -9.409], [-2.519, 6.207, -9.413], [0.001, 2.653, -9.412], [-6.297, 5.362, -9.415], [-3.778, 1.8, -9.417], [-7.555, 6.212, -9.413], [-2.516, 2.649, -9.412], [-6.296, 1.8, -9.414], [-5.037, 6.214, -9.416], [-1.257, 1.8, -9.409], [-5.037, 2.652, -9.419], [-3.779, 5.356, -9.416], [-6.294, 4.446, -8.187], [-2.518, 0.004, -8.187], [-7.556, 0.003, -8.186], [-2.518, 3.565, -8.186], [-7.552, 3.563, -8.185], [-5.036, 3.562, -8.187], [-1.259, 4.447, -8.183], [-6.296, 0.885, -8.187], [-3.776, 0.887, -8.187], [-1.26, 0.889, -8.182], [-5.036, 0.004, -8.186], [-3.778, 4.448, -8.184], [-2.52, 2.672, -6.923], [-6.295, 5.342, -6.924], [-1.257, 5.343, -6.923], [-7.552, 6.235, -6.921], [-5.036, 2.672, -6.922], [-1.26, 1.783, -6.921], [-2.518, 6.231, -6.923], [-3.778, 5.342, -6.923], [-3.778, 1.78, -6.924], [-7.553, 2.673, -6.921], [-6.294, 1.781, -6.926], [-5.037, 6.234, -6.924], [-3.776, 0.89, -5.665], [-1.26, 0.891, -5.665], [-3.776, 4.451, -5.665], [-2.517, -0.0, -5.664], [-2.518, 3.56, -5.663], [-1.26, 4.452, -5.666], [-5.036, 3.562, -5.663], [-6.296, 4.45, -5.666], [-7.554, 0.0, -5.66], [-6.295, 0.89, -5.668], [-5.035, 0.0, -5.666], [-7.555, 3.561, -5.663], [-3.778, 1.781, -4.406], [-2.518, 2.668, -4.405], [-2.519, 6.23, -4.405], [-1.258, 1.78, -4.405], [-3.778, 5.34, -4.406], [-7.553, 6.229, -4.404], [-6.293, 5.34, -4.407], [-5.036, 6.232, -4.406], [-6.294, 1.778, -4.408], [0.002, 2.67, -4.405], [-1.26, 5.341, -4.406], [-5.037, 2.67, -4.406], [0.0, 0.0, -3.147], [-1.259, 4.451, -3.147], [0.0, 3.561, -3.147], [-1.259, 0.89, -3.147], [-5.036, 0.0, -3.147], [-6.294, 4.451, -3.147], [-5.036, 3.561, -3.147], [-6.294, 0.89, -3.147], [-2.518, 0.0, -3.147], [-3.777, 4.451, -3.147], [-2.518, 3.561, -3.147], [-3.777, 0.89, -3.147], [-6.294, 1.78, -1.888], [0.0, 6.231, -1.888], [-6.294, 5.341, -1.888], [0.0, 2.67, -1.888], [-3.777, 1.78, -1.888], [-5.036, 6.231, -1.888], [-3.777, 5.341, -1.888], [-5.036, 2.67, -1.888], [-1.259, 1.78, -1.888], [-2.518, 6.231, -1.888], [-1.259, 5.341, -1.888], [-2.518, 2.67, -1.888], [-5.036, 3.561, -0.629], [-6.294, 0.89, -0.629], [-5.036, 0.0, -0.629], [-6.294, 4.451, -0.629], [-2.518, 3.561, -0.629], [-3.777, 0.89, -0.629], [-2.518, 0.0, -0.629], [-3.777, 4.451, -0.629], [0.0, 3.561, -0.629], [-1.259, 0.89, -0.629], [0.0, 0.0, -0.629], [-1.259, 4.451, -0.629], [-3.777, 5.341, 0.629], [-5.036, 2.67, 0.629], [-3.777, 1.78, 0.629], [-5.036, 6.231, 0.629], [-1.259, 5.341, 0.629], [-2.518, 2.67, 0.629], [-1.259, 1.78, 0.629], [-2.518, 6.231, 0.629], [-6.294, 5.341, 0.629], [-7.553, 2.67, 0.629], [-6.294, 1.78, 0.629], [-7.553, 6.231, 0.629], [-2.518, 0.0, 1.888], [-3.777, 4.451, 1.888], [-2.518, 3.561, 1.888], [-3.777, 0.89, 1.888], [0.0, 0.0, 1.888], [-1.259, 4.451, 1.888], [0.0, 3.561, 1.888], [-1.259, 0.89, 1.888], [-5.036, 0.0, 1.888], [-6.294, 4.451, 1.888], [-5.036, 3.561, 1.888], [-6.294, 0.89, 1.888], [-1.259, 1.78, 3.147], [-2.518, 6.231, 3.147], [-1.259, 5.341, 3.147], [-2.518, 2.67, 3.147], [-6.294, 1.78, 3.147], [-7.553, 6.231, 3.147], [-6.294, 5.341, 3.147], [-7.553, 2.67, 3.147], [-3.777, 1.78, 3.147], [-5.036, 6.231, 3.147], [-3.777, 5.341, 3.147], [-5.036, 2.67, 3.147], [-2.517, -0.001, 4.406], [-7.552, 3.561, 4.405], [-1.258, 4.45, 4.405], [-7.554, -0.001, 4.406], [-3.777, 4.45, 4.404], [-2.517, 3.562, 4.405], [-5.035, -0.0, 4.406], [-3.776, 0.888, 4.405], [-6.294, 4.452, 4.405], [-1.259, 0.89, 4.405], [-6.295, 0.889, 4.404], [-5.036, 3.561, 4.406], [-2.518, 6.23, 5.665], [-5.035, 6.231, 5.665], [-3.776, 1.779, 5.663], [-1.259, 5.341, 5.664], [-1.259, 1.781, 5.663], [-3.777, 5.34, 5.662], [-2.518, 2.671, 5.662], [-7.552, 2.67, 5.662], [-6.295, 5.342, 5.663], [-7.554, 6.232, 5.666], [-6.293, 1.78, 5.662], [-5.034, 2.67, 5.664], [-3.775, 0.891, 6.922], [-5.035, 7.123, 6.922], [-2.516, 7.122, 6.922], [-3.778, 4.451, 6.921], [-2.519, 3.561, 6.92], [-1.259, 0.893, 6.922], [-6.294, 4.453, 6.922], [-5.037, 3.561, 6.922], [-7.554, 0.002, 6.923], [-6.294, 0.892, 6.92], [-1.26, 4.45, 6.922], [-7.553, 3.561, 6.92], [-2.518, 2.668, 8.18], [-3.777, 5.341, 8.184], [-5.035, 6.226, 8.183], [-2.519, 6.227, 8.184], [-7.554, 6.227, 8.183], [-3.777, 1.783, 8.185], [-1.258, 1.786, 8.185], [-6.294, 5.343, 8.186], [-5.036, 2.666, 8.185], [-7.553, 2.669, 8.183], [-6.295, 1.783, 8.183], [-1.26, 5.345, 8.185], [-1.256, 0.869, 9.411], [-2.519, 3.575, 9.412], [-5.039, 0.018, 9.411], [-2.516, 0.018, 9.413], [-3.778, 0.869, 9.413], [-7.551, 0.019, 9.408], [-3.778, 4.43, 9.413], [-5.038, 3.58, 9.414], [-1.26, 4.427, 9.411], [-6.297, 4.43, 9.412], [-7.554, 3.578, 9.412], [-6.294, 0.873, 9.41], [-2.52, 2.989, 10.336], [-3.778, 5.017, 10.337], [-1.261, 1.457, 10.344], [-7.556, 6.557, 10.338], [-5.036, 6.552, 10.344], [-3.783, 1.464, 10.341], [-2.509, 6.545, 10.34], [-6.3, 5.009, 10.346], [-6.289, 1.456, 10.338], [-7.55, 3.001, 10.347], [-1.249, 5.028, 10.34], [-5.048, 2.978, 10.342], [-3.2, 0.471, 12.891], [-0.141, 1.895, 12.906], [-6.242, 6.148, 12.912], [-1.642, 4.728, 12.922], [-4.707, 3.276, 12.917], [-2.429, 2.595, 13.651], [-3.941, 5.436, 13.637], [-0.923, 6.868, 13.657], [-5.455, 1.164, 13.664], [-6.96, 4.014, 13.669], [-1.675, 1.169, 14.575], [-4.7, 6.861, 14.576], [-3.184, 4.015, 14.583], [-0.166, 5.44, 14.614], [-6.205, 2.589, 14.609], [-6.964, 0.455, 15.363], [-0.92, 3.304, 15.365], [-5.449, 4.726, 15.357], [-3.94, 1.875, 15.362], [-2.433, 6.154, 15.354], [-0.164, 5.439, 17.23], [-1.675, 1.166, 17.23], [-4.696, 6.862, 17.229], [-3.186, 4.015, 17.228], [-6.207, 2.589, 17.23], [-2.43, 6.151, 17.96], [-3.94, 1.878, 17.962], [-6.963, 0.454, 17.963], [-5.452, 4.726, 17.962], [-0.921, 3.302, 17.964], [-1.676, 4.726, 18.981], [-3.186, 0.454, 18.982], [-6.206, 6.151, 18.98], [-4.695, 3.302, 18.979], [-0.164, 1.878, 18.98], [-3.941, 5.438, 19.713], [-5.452, 1.165, 19.712], [-0.92, 6.864, 19.714], [-6.962, 4.015, 19.713], [-2.43, 2.59, 19.715]]}}], "run_times": ["structure search with the learned potential PET-MAD, 6 runs (144 to 276 atoms): 679 to 2,595 s each on 16 vCPUs (AMD EPYC, Intel Xeon).", "r²SCAN relaxation in our DFT code (276 atoms): 261 s on 16 vCPUs (AMD EPYC).", "r²SCAN single point in our DFT code (276 atoms): 559 s on 16 vCPUs (AMD EPYC)."]}